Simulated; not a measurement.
{"step": "chd* → cyclo[CH2CHCHCHCHCH]* + H*", "abbreviations": {"chd": "1,3-cyclohexadiene, C6H8"}, "face": "Al₃Ti(110)", "about": "Part of a network of reactions for the thermal atomic layer deposition of Al3Ti on itself. The slab was cut from the crystal at rev-vdW-DF2's lattice (a = 3.833, c = 8.610 Å), and is 8.1 Å thick, with its lowest 57% of atoms held and Al outermost. In rev-vdW-DF2 it had the lowest surface energy of 23 endings of 9 low-index faces that aren't polar, each in its smallest cell, at chemical potentials midway between those of the film's equilibria with its two neighbouring solids. In rev-vdW-DF2's tests of this slab with Cl, CO and an adatom, a finer k-mesh than the energies' moved an energy of adsorption by up to 0.03 eV (1.9%), a wider cell (where the site was the same) by 0.007 eV (0.5%), and more held layers by 0.07 eV (4.5%), where the percentages are of those energies' mean size.", "method": "Plane-wave PAW DFT in our DFT code. rev-vdW-DF2 made the structures and vibrations, from starts that learned potentials proposed, and r²SCAN+rVV10, optB88-vdW and RPBE are single points on those structures. optB88-vdW is close kin to rev-vdW-DF2, so their agreement shows little, and RPBE has no dispersion, so it binds large fragments too weakly. A star marks what is adsorbed. Each fragment is alone in its cell on a clean face, where a film that grows is crowded and rough. Energies are electronic, with no zero-point energy unless they say so. The slab is Al66Ti18, with its lowest 48 atoms held, in a cell of 1.40 nm² by 25 Å, with a dipole correction. Its k-mesh is 2×2 shifted for structures and 3×3 shifted for energies, which are extrapolated from a Gaussian smearing of 0.2 eV. Each energy had a search for lower electronic states. rev-vdW-DF2's also tested for a magnet, and the other methods have spin only where it found one. Wavenumbers are with the slab held still, so by the reduced mass the stretch of a bond to one of its atoms is too low, by up to about half where that atom is much the lighter. Reactants and products are each at their lowest found, and apart, from runs that aren't among those timed here. Free molecules and solids were relaxed in rev-vdW-DF2 too, in cells and meshes of their own, and each method has one cutoff for them and the slab. Atoms count as bonded within 1.22 times the sum of their covalent radii plus 0.1 Å, and hollows of different stacking aren't told apart.", "search": "The learned potential PET-MAD began 18 scans and 40 guesses with the bonds half made, and refined the lowest, which it also tried at 24 other places. Another learned potential climbed from 32 copies of the lowest tops. DFT tried 3 of the lowest paths, and a lower one may exist. Moves between sites and conformers are taken to be faster than the step. One calculator jumped between all these structures, which is the likely cause of any warning on its trajectory's energy.", "known_errors": ["Against 15 barriers of small molecules on Ru, Rh, Ir and NiAl, derived from measurements (three are those of functionals that match molecular beams, one of them RPBE), the mean absolute error was 0.41 eV (46% of the mean size) in rev-vdW-DF2, 0.50 (55%) in r²SCAN+rVV10, 0.35 (39%) in optB88-vdW and 0.16 (18%) in RPBE. On average rev-vdW-DF2 put the 7 from the gas 0.56 eV (77%) too low, the 5 splittings on the surface 0.29 eV (31%) too low and the 3 recombinations 0.28 eV (22%) too high. In rev-vdW-DF2, 29 differences between them of over 0.2 eV (0.87 on average) were 58% off, and 86% had the right sign. So rev-vdW-DF2 missed our pass mark (0.2 eV and 25%, with differences under 50% off and 85% right in sign). RPBE met it. Trends between faces are barely tested. No measured case had a halogen, a precursor or a large ligand, or was on Mo or a silicide.", "A random 162 steps were searched again on PET-MAD alone, about three times as hard and from another seed. In rev-vdW-DF2 its top was over 0.1 eV lower (about 14% of a typical barrier) in 24, and that much higher in 11. Only 10 of the lower ones were converged saddles that lead to the products, and those were at most 0.5 eV lower.", "As a test of the program alone, VASP made r²SCAN+rVV10 single points on the same structures for 1099 steps of smaller fragments without spin. Its barriers differed from our DFT code's by a mean 0.004 eV (0.6% of their mean size), and by at most 0.03."], "outcome": "The top is a saddle that was converged on DFT's forces, with a negative curvature along its mode. DFT relaxations from its two sides gave the structures before and after it. Those could stop at 0.05 eV/Å, so either may be a shelf and no true minimum.", "top_above_the_reactants_eV": {"rev-vdW-DF2": 0.88, "r²SCAN+rVV10": 0.9, "optB88-vdW": 0.96, "RPBE": 1.04, "range": "0.16 eV, 17% of their mean size (0.08 eV without RPBE)"}, "top_above_the_free_molecule_eV": {"rev-vdW-DF2": 0.09, "r²SCAN+rVV10": 0.12, "optB88-vdW": 0.13, "RPBE": 1.23, "range": "1.14 eV, 290% of their mean size (0.04 eV without RPBE)", "signs": "agree"}, "reaction_energy_eV": {"rev-vdW-DF2": 0.13, "r²SCAN+rVV10": 0.1, "optB88-vdW": 0.13, "RPBE": 0.23, "range": "0.13 eV, 88% of their mean size (0.03 eV without RPBE)", "signs": "agree"}, "rates": {"about": "By transition-state theory, at kT/h over the highest in free energy of the top and the two sides, with no tunnelling, diffusion or count of equivalent paths. Where two fragments meet, a constant is per site, and is to be multiplied by both coverages. The adsorbate's atoms vibrate harmonically on a rigid slab, with imaginary modes and those under 50 cm⁻¹ raised to that, which understates the entropy of what is loosely bound.", "°C": [200, 300, 400], "forward": {"rev-vdW-DF2_zero_point_change_to_the_top_eV": -0.18, "rev-vdW-DF2_prefactor_over_the_top_at_300_°C_per_s": "4.8e+12", "log10_rate_constant_per_s": {"rev-vdW-DF2": [5.1, 6.5, 7.5], "r²SCAN+rVV10": [4.9, 6.4, 7.4], "optB88-vdW": [4.3, 5.8, 6.9], "RPBE": [3.5, 5.1, 6.3], "range": [1.6, 1.4, 1.2], "range_without_RPBE": [0.8, 0.7, 0.6]}}, "backward": {"rev-vdW-DF2_zero_point_change_to_the_top_eV": -0.06, "rev-vdW-DF2_prefactor_over_the_top_at_300_°C_per_s": "9.5e+12", "log10_rate_constant_per_s": {"rev-vdW-DF2": [5.6, 6.9, 7.9], "r²SCAN+rVV10": [5.1, 6.5, 7.5], "optB88-vdW": [4.7, 6.2, 7.3], "RPBE": [4.9, 6.4, 7.4], "range": [0.9, 0.7, 0.6], "range_without_RPBE": [0.9, 0.7, 0.6]}}, "from_the_gas": {"about": "Of an ideal gas that is trapped at every collision, and then either leaves or takes this step, on 15 sites a nm².", "collisions_per_site_and_s_at_10_Pa": [9000.0, 8200.0, 7600.0], "log10_chance_per_collision": {"rev-vdW-DF2": [-3.7, -3.7, -3.6], "r²SCAN+rVV10": [-4.0, -4.0, -3.8], "optB88-vdW": [-4.1, -4.0, -3.9], "RPBE": [-15.8, -13.7, -12.1], "range": [12.1, 10.0, 8.5], "range_without_RPBE": [0.4, 0.3, 0.3]}}}, "in_rev-vdW-DF2": {"apart": {"chd*": "C to 1 Al (×2)", "cyclo[CH2CHCHCHCHCH]*": "C to 1 Al (×2)", "H*": "H to 2 Al and 1 Ti"}, "along_the_path": {"before": {"eV_against_the_top_on_the_structures_mesh": -0.88, "parting_C7–H8_Å": 1.1, "bonded": "C to 1 Al (×2)"}, "top": {"eV_against_the_top_on_the_structures_mesh": 0.0, "parting_C7–H8_Å": 1.59, "bonded": "C to 1 Al (×2); H to 1 Ti"}, "after": {"eV_against_the_top_on_the_structures_mesh": -0.92, "parting_C7–H8_Å": 2.94, "bonded": "C to 1 Al (×2); H to 2 Al and 1 Ti"}}, "at_the_top": {"bonds_to_the_slab_Å": {"C3–Al(s)": [2.33], "H8–Ti(s)": [2.13], "C13–Al(s)": [2.36]}, "own_bonds_Å": {"C1–C3": 1.45, "C3–C5": 1.42, "C5–C7": 1.4, "C7–C10": 1.52, "C1–C13": 1.39, "C10–C13": 1.51}, "bader_charge_e": -0.87, "bader_charges_e": {"C1": -0.1, "C3": -0.33, "C5": -0.03, "C7": -0.06, "C10": 0.06, "C13": -0.28}, "work_function_eV": {"clean": 4.3, "with_it": 3.9}, "d_band_centre_of_the_bonded_atoms_when_clean_eV": 1.23, "largest_move_of_a_slab_atom_Å": 0.11, "wavenumbers_cm-1": "1120i 59 79 83 147 170 198 257 376 511 540 554 704 741 791 824 831 855 918 931 951 971 986 1001 1075 1129 1151 1167 1291 1315 1387 1415 1424 1452 1515 2863 2881 3047 3050 3063 3069 3075", "structure_Å": "C1 0.00 0.00 2.31; H2 0.06 -1.09 2.19; C3 -1.31 0.61 2.35; H4 -2.16 -0.04 2.57; C5 -1.38 2.00 2.59; H6 -2.35 2.49 2.65; C7 -0.22 2.77 2.41; H8 -0.06 2.48 0.86; H9 -0.31 3.85 2.49; C10 1.14 2.20 2.77; H11 1.35 2.35 3.85; H12 1.93 2.75 2.23; C13 1.17 0.73 2.43; H14 2.11 0.18 2.57; Al(s) -1.78 0.73 0.08; Ti(s) -0.34 2.91 -1.21; Al(s) 1.02 0.79 0.08"}}, "notes": ["In RPBE the reactant lies above the free molecule at this structure, so that method's rates here mean little.", "No barrier was sought between the gas and its adsorbed state."], "run_times": ["a search for a fragment's poses with the learned potential PET-MAD (98 atoms): 589 s on 16 vCPUs (AMD EPYC).", "a search for a step's saddles with the learned potential PET-MAD (98 atoms): 850 s on 16 vCPUs (AMD EPYC).", "rev-vdW-DF2 search for a saddle and its ends in our DFT code, with the learned potential PET-MAD choosing the steps, 2 runs (98 atoms): 392 to 855 s each on 16 vCPUs (AMD EPYC, Intel Xeon).", "rev-vdW-DF2 relaxation of a slab in our DFT code (84 atoms): 22 s on 16 vCPUs (AMD EPYC).", "rev-vdW-DF2 single point on a slab in our DFT code, with a search for lower electronic states, 3 runs (84 to 98 atoms): 16 to 755 s each on 16 vCPUs (AMD EPYC, Intel Xeon).", "r²SCAN+rVV10 single point on a slab in our DFT code, with a search for lower electronic states, 2 runs (84 to 98 atoms): 87 to 234 s each on 16 vCPUs (AMD EPYC, Intel Xeon).", "optB88-vdW single point on a slab in our DFT code, with a search for lower electronic states, 2 runs (84 to 98 atoms): 23 to 40 s each on 16 vCPUs (AMD EPYC).", "RPBE single point on a slab in our DFT code, with a search for lower electronic states, 2 runs (84 to 98 atoms): 21 to 71 s each on 16 vCPUs (AMD EPYC, Intel Xeon).", "searches for saddles and their ends with a learned potential, and not DFT (98 atoms): 15 s on one shared H100.", "rev-vdW-DF2 force constants of an adsorbate by finite differences in our DFT code, 3 runs (98 atoms): 274 to 356 s each on 16 vCPUs (AMD EPYC)."]}